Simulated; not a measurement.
{"formula": "Ag2MgSnSe4", "space_group": "I-42m", "property": "refractive index and optical absorption", "method": {"name": "r²SCAN+rVV10 by independent particles, moved to HSE06's gap, without excitons, local fields, phonons or spin–orbit coupling", "program": "dft", "known_error": "In our tests on 54 crystals with direct gaps over 1.2 eV, it missed the refractive index measured below the gap by 3% on average, while Abbe numbers were about a quarter too high, and absorption near the edge was often only half the measured."}, "notes": ["The onsets share the error of HSE06's gap. In our tests on 80 compounds of Cu or Ag, HSE06 missed the measured gap by 0.35 eV on average, and was usually too narrow.", "The remaining notes are on the crystal's structure and ground state.", "r²SCAN+rVV10 puts Cu's and Ag's filled d levels too high, so such a compound's gap is typically 0.6 to 1.1 eV too narrow, and can close."], "caution": "Some of these results are doubtful; see the notes after them.", "values": {"refractive_index_at_long_wavelengths": 2.66, "electronic_permittivity": 7.05, "refractive_index_at_589_nm": 2.86, "refractive_index_at_589_nm_by_polarisation": {"across c": 2.76, "along c": 3.04}, "birefringence_at_long_wavelengths": 0.092, "birefringence_at_589_nm": 0.275, "abbe_number": null, "onset_of_direct_absorption_at_1_per_μm_eV": 1.04, "onset_above_band_gap_eV": 0.02, "onset_of_direct_absorption_at_10_per_μm_eV": 2.13, "direct_absorption_at_589_nm_per_μm": 9.3, "efficiency_of_an_ideal_solar_cell_0.5_μm_thick_by_direct_absorption_percent": 30.3}, "structure": {"cell": {"a": 5.906, "c": 12.373}, "sites": [["Ag", "4d", 0, 0.5, 0.25], ["Mg", "2a", 0, 0, 0], ["Sn", "2b", 0, 0, 0.5], ["Se", "8i", 0.2475, 0.2475, 0.3788]], "relaxed_in": "r²SCAN+rVV10", "starting_structure": "a calculated one, made by putting other elements into a structure from the Materials Project or the Crystallography Open Database and relaxing it with the learned potential PET-OMat"}, "ground_state": {"method": "r²SCAN+rVV10", "program": "dft", "energy_above_hull_meV_per_atom": 32, "magnetic_order": "none"}, "notes_on_the_results": {"notes": ["Every transition is moved up by 0.58 eV, which makes the least direct gap 1.02 eV, as in HSE06. That is also its band gap.", "The transition across r²SCAN+rVV10's least direct gap, at Γ, is allowed: its Kane energy 2|p|²/m is 2.97 eV, as a mean over polarisations (4.5 across c and 0.00 along c). That is summed over the 2 transitions within about 0.03 eV of the lowest.", "Some polarisation reaches 1 per μm at 1.03 eV, and at 1.41 eV all of them do, a spread of 0.38 eV. By axis, it is first reached at 1.03 eV across c and 1.41 eV along c.", "Up to 8 eV, the mean ε₂, smoothed, has peaks of 3.2 at 2.8 eV, 7.7 at 5.3 eV, 8.5 at 6.7 eV and 7.5 at 7.5 eV.", "Light of 589 nm lies above the direct gap, so the index there is the real part of a complex one, which we haven't tested and which can change fast with the wavelength. The mean index doesn't rise from 656 nm to 486, where it is 2.81 and 2.70, so it has no Abbe number.", "Sunlight (AM1.5G) offers 47.0 mA/cm² above the band gap of 1.02 eV, of which a film 500 nm thick on a mirror, with no reflection at its front, absorbs 45.0. With only the radiative loss of a perfect absorber with that gap, a film's efficiency would be 30.3%. That is as uncertain as the absorption near the edge.", "The shift exceeds the gap that it corrects, so the strength of the absorption near the edge is uncertain.", "Spin–orbit coupling, which is left out, narrows the least direct gap by 0.08 eV, and may move the onsets by as much.", "The remaining notes are on the crystal's structure and ground state.", "Another structure of this formula, one from Alexandria in space group I-4, lies 13 meV per atom below the crystal."]}, "run_times": {"this_property": ["HSE06 single point with band energies (8 atoms, 75 k-points, bands at 1 k-point): 24 s on 16 vCPUs (AMD EPYC).", "r²SCAN+rVV10 single point with independent-particle optics, 2 runs (8 atoms, 147 k-points): 26 s (1 k-point for the optics, 11 empty bands) and 1.9 min (40 empty bands) on 4 vCPUs (AMD EPYC).", "Together these used 16 vCPU-minutes."]}}